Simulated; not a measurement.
{"material": "amorphous Sn₄₀Zn₂₉Al₁₈Ga₁₃ oxide", "nominal_atomic_percent": {"Al": 7.05, "Ga": 5.09, "O": 60.86, "Sn": 15.66, "Zn": 11.35}, "how_its_cells_were_made": "The learned potential PET-MAD-S 1.6 cooled 6 melts of about 99 atoms (starting temperature 3200 to 4200 K) at 70 to 91 K/ps, with its pressure corrected to DFT's, to 45% of their starting temperature, and then to 300 K in a few ps. VASP, in r²SCAN+rVV10 without spin, then relaxed each glass's atoms and volume at 0 K. Springs kept the hot anions from pairing. So fast a quench leaves more disorder than a real glass has, and the composition may really crystallise or unmix.", "cell": "Number 2 of 6. One cell's values scatter about the glass's.", "atoms_in_the_cell": {"Al": 7, "Ga": 5, "O": 62, "Sn": 16, "Zn": 12}, "structure": {"method": "A learned potential's quench, last relaxed in r²SCAN+rVV10 by our DFT code.", "cubic_cell_side_angstrom": 10.761, "positions_angstrom": {"Al": [[10.23, 8.83, 4.53], [8.08, 0.71, 10.18], [10.74, 2.4, 7.28], [7.45, 3.81, 8.81], [8.18, 5.82, 0.37], [4.92, 7.44, 4.51], [5.1, 10.47, 0.23]], "Ga": [[3.71, 4.52, 4.2], [0.47, 8.22, 9.34], [3.85, 8.69, 9.21], [6.86, 1.13, 5.0], [1.38, 4.64, 8.62]], "O": [[5.34, 9.3, 8.14], [10.64, 6.47, 9.53], [8.41, 10.06, 9.04], [2.92, 8.86, 7.4], [7.07, 2.89, 4.69], [10.01, 9.47, 2.89], [6.87, 5.4, 1.46], [8.88, 9.03, 5.59], [4.44, 6.17, 0.7], [9.18, 2.74, 6.63], [7.18, 0.39, 6.67], [2.21, 8.21, 9.97], [7.85, 2.69, 1.89], [7.68, 7.86, 2.73], [1.96, 1.86, 0.45], [5.88, 4.67, 9.14], [5.09, 8.49, 2.85], [4.26, 3.02, 0.08], [4.86, 3.38, 2.92], [1.46, 5.95, 7.33], [0.91, 9.68, 5.04], [2.34, 5.9, 4.71], [4.18, 3.55, 5.62], [2.77, 1.18, 3.39], [8.49, 4.9, 9.72], [2.09, 5.15, 10.29], [1.23, 3.27, 6.25], [2.22, 9.41, 2.64], [2.43, 3.99, 2.73], [10.5, 0.66, 6.85], [4.25, 6.67, 8.69], [10.58, 1.57, 3.07], [10.71, 7.15, 4.37], [3.04, 0.39, 6.02], [6.3, 0.5, 10.11], [9.63, 5.59, 6.51], [3.03, 3.7, 8.47], [7.85, 0.23, 3.77], [10.69, 4.03, 1.13], [6.07, 8.47, 5.43], [4.73, 6.39, 6.05], [5.23, 0.22, 4.76], [10.2, 4.45, 4.19], [7.48, 7.26, 8.06], [9.55, 1.26, 0.27], [4.68, 0.52, 1.73], [3.61, 10.55, 10.03], [7.63, 5.32, 4.13], [1.6, 6.89, 1.88], [4.48, 1.64, 7.98], [3.56, 8.66, 4.8], [7.8, 2.15, 9.04], [0.03, 9.04, 7.79], [7.96, 10.32, 1.04], [0.14, 3.33, 8.82], [9.52, 6.45, 1.43], [10.63, 8.86, 0.22], [5.26, 8.71, 0.01], [1.77, 1.29, 8.1], [7.2, 4.55, 7.14], [4.66, 6.01, 3.45], [7.61, 7.53, 0.09]], "Sn": [[5.96, 6.12, 7.58], [3.97, 10.23, 3.31], [4.1, 4.9, 9.94], [0.52, 5.81, 0.61], [9.0, 8.63, 1.35], [8.88, 1.02, 2.22], [3.08, 2.38, 6.67], [4.65, 9.72, 6.32], [8.95, 10.21, 7.16], [5.95, 7.33, 1.46], [1.45, 10.25, 6.91], [3.16, 1.71, 9.57], [0.63, 5.36, 5.56], [6.74, 3.93, 2.9], [8.45, 4.16, 5.59], [3.44, 2.34, 1.88]], "Zn": [[3.07, 6.86, 6.96], [1.05, 0.17, 3.41], [3.18, 5.82, 2.07], [6.92, 8.72, 9.27], [1.75, 8.79, 0.96], [0.45, 3.38, 2.89], [7.37, 9.14, 4.19], [9.21, 6.2, 3.4], [9.11, 6.16, 8.26], [6.27, 1.15, 8.26], [0.11, 2.55, 10.65], [1.88, 7.75, 3.84]]}}, "density": {"method": "The volume that VASP's r²SCAN+rVV10 gave after the learned potential's quench.", "known_error": "It was 4% from the measured density (root mean square) in 45 oxide glasses and dense films.", "g_per_cm3": 5.61}, "thermal_conductivity": {"method": "Calculated by the harmonic theory of Allen and Feldman, in r²SCAN+rVV10 without spin, by our plane-wave PAW DFT code. That relaxed the cell's atoms again at its volume, to 0.003 eV/Å, and found its force constants by perturbation theory, at 500 eV and Γ. They were interpolated to 4×4×4 wavevectors, with the long-ranged forces of the Born charges. A mode's diffusivity sums its couplings to the others by the heat flux, and we gave that sum's delta function a Gaussian's standard deviation of 1.1 meV, which is four spacings of the lower half of the modes. The modes have Bose–Einstein statistics, and the structure is frozen at every temperature. Anharmonicity, the long free paths of sound waves, any electrons' heat and a film's interfaces are left out.", "known_error": "It usually reads low, and it failed its check on films. For about 55 bulk oxide glasses at room temperature, it gave a median 0.8 of the measured value, and 0.65 to 1.1 for eight in ten. About a quarter of those were measured as diffusivities, which we multiplied by our own heat capacities. For 19 oxide and nitride films the median was 0.8 too, but that range was 0.5 to 1.6, and it predicted the changes between one laboratory's films no better than assuming none. In–Zn and In–Ga–Zn oxides read 0.45 to 0.75, and no oxide of Hf or Zr could be checked. Other temperatures are nearly unchecked, and the cold values can be much lower still, as Si₃N₄'s was at 100 K.", "at_300_k_w_per_m_k": 0.792, "along_x_y_and_z_at_300_k_w_per_m_k": [0.796, 0.776, 0.803], "by_temperature_w_per_m_k": {"100 K": 0.435, "150 K": 0.576, "200 K": 0.674, "250 K": 0.743, "300 K": 0.792, "400 K": 0.852, "500 K": 0.885, "600 K": 0.905}}, "dielectric_response": {"method": "Perturbation theory in r²SCAN+rVV10 by our DFT code, on a shifted 2×2×2 mesh, with the ions' part from the harmonic modes at Γ. One soft mode can dominate that part in a cell.", "known_error": "These weren't themselves checked against measurements. In 356 oxide cells both constants were a median 2% above those of a method in VASP, whose static constant erred by about 25% against measured oxides. That one was 1.6 to 1.8 times too high for five of nine films with much La or Zr, and only 0.4 to 0.6 of the four highest measured constants, those of Nb₂O₅, SrTa₂O₆, LaLuO₃ and a bismuth borate.", "electronic_dielectric_constant": 3.85, "static_dielectric_constant": 13.2, "mean_born_charges_e": {"Al": 2.8, "Ga": 2.99, "O": -2.0, "Sn": 3.97, "Zn": 2.18}}, "run_times": ["r²SCAN+rVV10 relaxation, perturbation theory with a field and Allen–Feldman sums in our DFT code (102 atoms): 697 s on 16 vCPUs (AMD EPYC)."]}